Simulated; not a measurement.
{"property": "binding energies and charge levels of a defect pair", "host": "fluorite CaF₂", "formula": "CaF2", "space_group": "Fm-3m", "defect": "Na on a site of Ca next to Y on a site of Ca", "symbol": "Na_Ca–Y_Ca", "method": "The defects' values and the gaps are calculated by DFT, and not measured. The main ones are the hybrid HSE06's, with PBE0's and r²SCAN's beside them where those were obtained. The program is the DFT code, a plane-wave PAW code, at 420 eV, with one mean-value k-point in each supercell. In every functional the cell is held at r²SCAN's lattice, and the host's sites and the distances between them are r²SCAN's. At each charge r²SCAN relaxed many starts in the small cell (sites, bonds made or broken, spins and random moves), and the best of those in the main cell. HSE06 then relaxed the best few at the charges that might be stable, with further starts where a carrier might settle on one atom. PBE0, whose gap is wider, relaxed HSE06's lowest states again. Charged cells have Kumagai and Oba's correction (Phys. Rev. B 89, 195205), by our own code, with the static permittivity. Band edges are the perfect crystal's in the same functional, a hybrid's from a coarse mesh plus r²SCAN's change to a fine one, and they aren't shifted to the measured gap. As a check of the size, r²SCAN's lowest structures were relaxed again in the large cell. There is no spin–orbit coupling, dispersion term or vibrational energy. Each run's spin is collinear and fixed. Open shells with no net spin were tried only on dangling bonds in a covalent crystal, or where some moments had turned over by themselves. Holes on separate anions were mostly tried only with parallel spins, so their net spin is undecided.", "known_error": "Against 60 measured levels of pairs, most of them in Si and none a deep one in an oxide, this method's HSE06 missed by 0.09 eV on average and by at most 0.42, so close levels or spins may be in the wrong order, and 14 of the 60 came out metastable or at or beyond a band's edge. Against 18 measured binding energies HSE06 missed by 0.21 eV on average and by at most 0.74, nearly always binding too strongly. Other functionals' values weren't checked against measurements. Levels in wide-gap oxides and nitrides are probably less sure, since they move with the share of exact exchange. The large cell moved about 95% of r²SCAN's levels and bindings by 0.09 eV or less, though it tends to move a layered host's further. Searching 61 defects again, with three times the random moves, found a lower state in HSE06 for 5 of them, by 0.2 to 0.5 eV, and at 7 of 183 stable charges.", "definitions": "The two parts are nearest neighbours of their kinds of site, and an interstitial lies beside its partner or on an atom beside it. A binding energy is the separate parts' energy less the pair's, so it's positive where they attract. At a fixed charge the parts share it in the cheapest way that their counted states allow, which may leave a hole (h⁺) or an electron (e⁻) to the crystal. At a given Fermi level each has its own stable charge, and electrons come and go at that level. A neutral defect is the lowest of its neutral state and its charged ones with their carriers given to the crystal, at the band's edge or self-trapped. Each charge has the lowest sites, shape and spin that were found for it, so a level may join states on unlike sites. Levels are thermodynamic. Stable charges, structures and unlabelled values are HSE06's. A level at or just beyond an edge is of a localised state, and may lie inside the real gap, above all where HSE06's is too narrow. Another functional's values are for the same charges, from its own valence band, and may lie outside its own gap. They're left out where no such state was obtained in it, or its lowest isn't counted. A state isn't counted if a carrier has over 30% of its weight spread on the far half of the atoms, so shallow, hydrogen-like levels are missing, and such a donor or acceptor shows as charged across the gap. Nor is one in which the host breaks down at an extreme charge, by joining its anions with more holes than the parts bring or by further atoms leaving their sites, though most that have a milder charge's shape do count, as do most pairs with v_O at +2. Such states weren't searched in full. A state's energy is its cell's less the perfect cell's, with its electrons exchanged at the valence band's top and no reservoir for its atoms. Its nearest atoms are in Å from its middle. An atom's moment is the spin in its share of the cell, which can be a neighbour's dangling bond's. A small v is a vacancy.", "notes_with_values_in_HSE06_unless_they_name_another_method": ["Some of these results are doubtful; see the notes after them."], "band_gap_eV": {"HSE06": 9.45, "PBE0": 10.22, "r2SCAN": 8.03}, "binding_energies": {"at_fixed_charge": [{"reaction": "Na_Ca(0) + Y_Ca(+1) → Na_Ca–Y_Ca(+1)", "binding_eV": {"HSE06": 0.2, "PBE0": 0.2, "r2SCAN": 0.13, "r2SCAN_in_the_large_cell": 0.16}}, {"reaction": "Na_Ca(-1) + Y_Ca(+1) → Na_Ca–Y_Ca(0)", "binding_eV": {"HSE06": 0.56, "PBE0": 0.56, "r2SCAN": 0.57, "r2SCAN_in_the_large_cell": 0.53}}, {"reaction": "Na_Ca(-1) + Y_Ca(-1) → Na_Ca–Y_Ca(-2)", "binding_eV": {"HSE06": -0.3, "PBE0": -0.3, "r2SCAN": -0.29, "r2SCAN_in_the_large_cell": -0.31}}], "by_fermi_level_in_HSE06": [{"fermi_level": "the host's own trapped hole's", "reaction": "Na_Ca(+1) + Y_Ca(+1) + e⁻ → Na_Ca–Y_Ca(+1)", "binding_eV": {"HSE06": -0.08}}, {"fermi_level": "mid-gap", "reaction": "Na_Ca(-1) + Y_Ca(+1) → Na_Ca–Y_Ca(0)", "binding_eV": {"HSE06": 0.56}}, {"fermi_level": "the conduction band's bottom", "reaction": "Na_Ca(-1) + Y_Ca(-1) → Na_Ca–Y_Ca(-2)", "binding_eV": {"HSE06": -0.3}}], "between_neutral_defects_in_HSE06": {"binding_eV": {"HSE06": 8.24}, "with_their_carriers_in_the_crystal": []}}, "stable_charges_in_HSE06": [1, 0, -2], "charge_transition_levels": [{"transition": "(+1/0)", "above_valence_band_eV": {"HSE06": 0.84, "PBE0": 1.24, "r2SCAN": -0.08, "r2SCAN_in_the_large_cell": -0.04}, "below_conduction_band_in_HSE06_eV": 8.61}, {"transition": "(0/-2)", "above_valence_band_eV": {"HSE06": 9.24, "PBE0": 9.64, "r2SCAN": 8.08, "r2SCAN_in_the_large_cell": 8.07}, "below_conduction_band_in_HSE06_eV": 0.22}], "levels_of_metastable_charges_between": [{"transition": "(0/-1)", "above_valence_band_eV": {"HSE06": 9.37, "r2SCAN": 8.11}, "below_conduction_band_in_HSE06_eV": 0.08}, {"transition": "(-1/-2)", "above_valence_band_eV": {"HSE06": 9.1, "r2SCAN": 8.04}, "below_conduction_band_in_HSE06_eV": 0.35}], "parts_alone": {"Na_Ca": {"stable_charges_in_HSE06": [1, 0, -1], "charge_transition_levels": [{"transition": "(+1/0)", "above_valence_band_eV": {"HSE06": 0.68, "PBE0": 1.07, "r2SCAN": -0.22, "r2SCAN_in_the_large_cell": -0.19}, "below_conduction_band_in_HSE06_eV": 8.77}, {"transition": "(0/-1)", "above_valence_band_eV": {"HSE06": 1.2, "PBE0": 1.6, "r2SCAN": 0.35, "r2SCAN_in_the_large_cell": 0.33}, "below_conduction_band_in_HSE06_eV": 8.25}]}, "Y_Ca": {"stable_charges_in_HSE06": [1, -1], "charge_transition_levels": [{"transition": "(+1/-1)", "above_valence_band_eV": {"HSE06": 8.8, "PBE0": 9.2, "r2SCAN": 7.65, "r2SCAN_in_the_large_cell": 7.65}, "below_conduction_band_in_HSE06_eV": 0.65}], "levels_of_metastable_charges_between": [{"transition": "(+1/0)", "above_valence_band_eV": {"HSE06": 8.88, "PBE0": 9.28, "r2SCAN": 7.65, "r2SCAN_in_the_large_cell": 7.66}, "below_conduction_band_in_HSE06_eV": 0.57}, {"transition": "(0/-1)", "above_valence_band_eV": {"HSE06": 8.73, "PBE0": 9.12, "r2SCAN": 7.64, "r2SCAN_in_the_large_cell": 7.64}, "below_conduction_band_in_HSE06_eV": 0.72}]}}, "states": [{"method": "HSE06", "charge": 1, "stable_for_fermi_levels_eV": [0.0, 0.84], "net_spin_μB": 1, "structure": "One Na lies on an 8-fold site of Ca, with 8 F at 2.31 to 2.43 Å. One Y lies on an 8-fold site of Ca, with 8 F at 2.23 to 2.29 Å. Those two atoms are 3.64 Å apart. Its largest moments, in μB, are 0.50 on F and 0.49 on F.", "energy_eV": {"HSE06": -1701.638}, "of_which_Kumagai_Oba_correction_eV": 0.144, "nearest_atoms": ["Na 1.28 0.00 1.29", "Y -1.28 0.00 -1.29", "F -0.03 1.36 -0.04", "F -0.04 -1.36 -0.04", "F -2.61 1.32 -2.61", "F -2.60 -1.32 -2.61", "F -2.63 1.32 0.01", "F -2.63 -1.30 0.02", "F 0.02 1.31 -2.64", "F 0.02 -1.30 -2.63", "F 2.77 0.95 2.79", "F 2.77 -0.99 2.79", "F 0.05 1.41 2.81", "F 2.81 -1.42 0.06", "F 2.81 1.42 0.06", "F 0.05 -1.44 2.82"]}, {"method": "HSE06", "charge": 0, "stable_for_fermi_levels_eV": [0.84, 9.24], "net_spin_μB": 0, "structure": "One Y lies on an 8-fold site of Ca, with 8 F at 2.22 to 2.29 Å. One Na lies on an 8-fold site of Ca, with 8 F at 2.39 to 2.53 Å. Those two atoms are 3.89 Å apart.", "energy_eV": {"HSE06": -1700.793}, "of_which_Kumagai_Oba_correction_eV": 0, "nearest_atoms": ["Y 1.37 0.00 -1.38", "Na -1.37 0.00 1.38", "F 0.13 1.35 -0.13", "F 0.13 -1.36 -0.13", "F 2.73 -1.31 -0.08", "F 0.08 -1.31 -2.74", "F 0.08 1.30 -2.74", "F 2.73 1.30 -0.08", "F 2.70 -1.31 -2.71", "F 2.70 1.32 -2.70", "F -2.74 -1.40 2.74", "F -2.74 1.41 2.74", "F 0.08 1.41 2.70", "F 0.08 -1.41 2.70", "F -2.70 -1.41 -0.08", "F -2.71 1.41 -0.08"]}, {"method": "HSE06", "charge": -1, "stable_for_fermi_levels_eV": null, "net_spin_μB": 1, "structure": "One Y lies on an 8-fold site of Ca, with 8 F at 2.27 to 2.42 Å. One Na lies on an 8-fold site of Ca, with 8 F at 2.30 to 2.51 Å. Those two atoms are 3.89 Å apart. Its largest moments, in μB, are 0.31 on Y.", "energy_eV": {"HSE06": -1691.426}, "of_which_Kumagai_Oba_correction_eV": 0.233}, {"method": "HSE06", "charge": -2, "stable_for_fermi_levels_eV": [9.24, 9.45], "net_spin_μB": 0, "structure": "One Y lies on an 8-fold site of Ca, with 8 F at 2.25 to 2.71 Å. One F lies between the sites, with 1 Y at 2.33 Å, 7 F at 2.43 to 2.65 Å and 4 Ca at 2.49 to 2.75 Å. One Na lies on an 8-fold site of Ca, with 8 F at 2.24 to 2.58 Å. A 4-fold site of F is empty, 2.11 Å from the Y, 2.15 Å from the F and 4.57 Å from the Na.", "energy_eV": {"HSE06": -1682.322}, "of_which_Kumagai_Oba_correction_eV": 0.898, "nearest_atoms": ["Y 0.81 0.95 0.38", "F -1.52 1.00 0.40", "Na 1.05 -1.68 -2.46", "Ca -1.66 1.04 2.89", "F -0.19 -0.30 -1.19", "Ca -1.63 -1.52 0.33", "Ca 0.98 -1.59 2.99", "F 2.41 -0.13 -0.91", "F -0.21 2.59 1.69", "F 2.44 -3.03 -3.83", "F -0.22 2.50 -1.10", "F -0.39 -3.02 -3.80", "F 2.44 -3.02 -1.03", "F 2.42 -0.23 -3.79", "F 2.46 -0.25 1.66", "F 2.35 2.38 1.60", "F -0.41 -3.04 -0.98", "F -3.18 -0.34 1.74", "F -0.42 -0.19 -3.86", "F -3.11 -0.33 -1.12", "F -3.11 2.53 1.73", "F -3.09 2.51 -1.11", "F 2.44 2.52 -1.10", "Ca -1.70 3.74 0.31", "Ca -1.67 1.06 -2.35", "Ca -4.30 1.09 0.31"], "next_state_found": {"method": "HSE06", "higher_by_eV": {"HSE06": 0.07}, "net_spin_μB": 0, "structure": "One F lies between the sites, with 1 Y at 2.30 Å, 4 Ca at 2.42 to 2.78 Å and 7 F at 2.42 to 2.73 Å. One Y lies on an 8-fold site of Ca, with 8 F at 2.24 to 2.67 Å. One Na lies on an 8-fold site of Ca, with 9 F at 2.40 to 2.84 Å. A 4-fold site of F is empty, 2.10 Å from the F, 2.11 Å from the Y and 4.47 Å from the Na."}}], "search": {"charges_tried": [-4, -3, -2, -1, 0, 1, 2], "r2SCAN_relaxations_in_the_small_cell": 374, "r2SCAN_relaxations_in_the_main_cell": 44, "HSE06_relaxations": 24}, "host_crystal": {"lattice": "relaxed in r²SCAN", "primitive_cell_Å": ["2.7193 -2.7193 0.0000", "-2.7193 0.0000 -2.7193", "2.7193 2.7193 0.0000"], "atoms_Å": ["Ca 0.0000 0.0000 0.0000", "F 1.3596 -1.3596 -1.3596", "F 1.3596 1.3596 -1.3596"], "static_permittivity_in_r2SCAN_xx_yy_zz": [7.2, 7.2, 7.2], "supercells": {"small": {"atoms": 72, "nearest_image_Å": 10.2}, "main": {"atoms": 120, "nearest_image_Å": 12.8, "matrix": [[-4, -3, -1], [-2, 2, 1], [-2, -3, -4]], "k_point": [0.23, -0.23, 0.25]}, "large": {"atoms": 240, "nearest_image_Å": 16.3}}}, "notes_on_the_results": {"notes_with_values_in_HSE06_unless_they_name_another_method": ["Na_Ca–Y_Ca(-2) has more of the host's atoms off their sites than at 0, so its further carriers may be held by the rearranged host as much as by the defect.", "Y_Ca(-1) has more of the host's atoms off their sites than at +1, so its further carriers may be held by the rearranged host as much as by the defect.", "In HSE06 the host traps a hole by itself, 0.40 eV from the band's edge, so a further one that a defect holds no more than 0.05 eV deeper isn't counted."]}, "run_times": ["search of many r²SCAN relaxations, four at a time, in the small cell, 10 runs (72 atoms): 592 to 2,521 s each on 16 vCPUs (AMD EPYC, Intel Xeon).", "r²SCAN relaxation, in the main cell, 45 runs: 36 to 323 s each on 8 vCPUs (AMD EPYC, Intel Xeon).", "HSE06 band edges, in the primitive cell (3 atoms): 7 s on 32 vCPUs (AMD EPYC).", "r²SCAN band edges, in the primitive cell, 2 runs (3 atoms): 5 to 17 s each on 32 vCPUs (AMD EPYC).", "HSE06 relaxation, in the main cell, 25 runs: 5 to 19 s each on one H100.", "r²SCAN relaxation, in the large cell, 5 runs: 4 to 9 s each on one H100.", "PBE0 relaxation, in the main cell, 5 runs: 5 to 7 s each on one H100.", "PBE0 band edges, in the primitive cell (3 atoms): 6 s on 32 vCPUs (AMD EPYC)."]}